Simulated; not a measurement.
{"formula": "Er2ZnS4", "space_group": "Pnma", "property": "electronic permittivity and Born charges", "method": {"name": "HSE06 perturbation theory, with the ions held, on the structure from r²SCAN", "program": "our DFT code", "known_error": "In our tests of HSE06 on 19 crystals without moments, the electronic permittivity was typically 2% from the measured one, and at worst 35% too low, but no tested crystal had 4f in the core."}, "notes": ["The indices and the reflectance, at normal incidence, hold well below the gap and above the vibrations, and the polarisability is by Clausius and Mossotti's relation. A single permittivity is a mean over directions, and the single index and the reflectance follow from the mean electronic permittivity. The principal indices are listed lowest first, and the birefringence is their spread.", "Tensors have x along a and y in the plane of a and b, and a Born tensor is that of the atom at its site's listed position, with a row for each direction of the field. An element's sites are numbered in the structure's order.", "The structure's stability wasn't tested in HSE06.", "The remaining notes are on the crystal's structure and ground state.", "Er is calculated as trivalent, with its 4f electrons held in the core, so their moment and levels are left out. Its PAW file is pslibrary's, regenerated with an added f projector that was set by agreement with VASP.", "The gap in r²SCAN is usually too narrow, but the 4f levels that are left out, above all Pr's and Tb's, can really lie inside a wide gap, and make the real one narrower still."], "caution": "Some of these results are doubtful; see the notes after them.", "values": {"electronic_permittivity": 5.23, "refractive_index": 2.29, "principal_refractive_indices": [2.278, 2.289, 2.292], "birefringence": 0.014, "reflectance_below_the_gap": 0.153, "electronic_polarisability_Å3_per_formula_unit": 22.8, "electronic_permittivity_tensor": [[5.19, 0, 0], [0, 5.24, 0], [0, 0, 5.25]], "born_charges_e": [{"site": "Er1", "mean": 3.68, "tensor": [[3.54, -0.59, 0.19], [-0.54, 4.07, -0.48], [0.21, -0.42, 3.44]]}, {"site": "Er2", "mean": 4.11, "tensor": [[4.47, 0, 0.17], [0, 4.11, 0], [0.1, 0, 3.74]]}, {"site": "Zn", "mean": 1.9, "tensor": [[1.64, 0, 0], [0, 1.72, 0], [0, 0, 2.33]]}, {"site": "S1", "mean": -2.44, "tensor": [[-2.78, 0, 0.71], [0, -2.21, 0], [0.7, 0, -2.32]]}, {"site": "S2", "mean": -2.37, "tensor": [[-2.24, 0, -0.04], [0, -2.17, 0], [-0.05, 0, -2.69]]}, {"site": "S3", "mean": -2.44, "tensor": [[-2.32, 0.19, -0.29], [0.15, -2.76, 0.6], [-0.31, 0.63, -2.25]]}]}, "structure": {"cell": {"a": 13.372, "b": 7.791, "c": 6.27}, "sites": [["Er", "4a", 0, 0, 0], ["Er", "4c", 0.2343, 0.25, 0.4956], ["Zn", "4c", 0.4083, 0.25, 0.9117], ["S", "4c", 0.0701, 0.25, 0.7434], ["S", "4c", 0.4098, 0.25, 0.2751], ["S", "8d", 0.1681, 0.5132, 0.2443]], "relaxed_in": "r²SCAN", "starting_structure": "a calculated one from the Materials Project"}, "ground_state": {"method": "r²SCAN", "program": "our DFT code", "energy_above_hull_meV_per_atom": 13, "magnetic_order_without_4f_moments": "none"}, "notes_on_the_results": {"notes": ["The field's k-mesh was a little too coarse. So HSE06's response is corrected by two thirds of the change that r²SCAN shows from that mesh to a converged one, since HSE06's electronic permittivity changed by about that share in our tests. Uncorrected, the mean electronic permittivity is 5.12.", "The remaining notes are on the crystal's structure and ground state.", "Learned potentials relaxed some other structures of this formula and put them higher, and DFT didn't calculate them, so one may still be lower."]}, "run_times": {"this_property": ["Our DFT code, HSE06 single point (28 atoms, 8 k-points): 2.7 min on 16 vCPUs (Intel Xeon).", "Our DFT code, HSE06 DFPT permittivity and Born charges with their ground state (28 atoms, 8 k-points): 12 min on 32 vCPUs (AMD EPYC).", "Our DFT code, r²SCAN DFPT permittivity and Born charges with their ground state, 2 runs (28 atoms): 1.8 min (8 k-points) and 7.8 min (24 k-points, 192-point k-mesh for the field's response in a reduced basis) on 16 vCPUs (Intel Xeon).", "Together these used 9.8 vCPU-hours."]}}